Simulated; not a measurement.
{"formula": "YCuAg", "space_group": "C2/m", "property": "optical response and colour of a metal", "method": {"name": "r²SCAN", "program": "dft", "known_error": "In our tests on 21 metals, its reflectance near 633 nm missed the measured one by 4 percentage points in the median, but by 19 to 28 in copper, TiN and AuAl₂, and in an earlier test by 38 in VN."}, "notes": ["The spectrum is that of independent particles, without local fields or spin–orbit coupling. The free electrons' damping isn't calculated, but taken as 0.1 eV. The transitions between bands are smeared by 0.1 eV, and their lifetimes, which would smooth peaks and dips, are left out.", "A reflectance is a flat surface's at normal incidence, and the colour is that of its mirror reflection in daylight. They and ε are means over polarisations. The film is free-standing and has that mean ε, and the sunlight is AM1.5G. The sphere is far smaller than the wavelength, and a value for a range is a mean over photon energy.", "r²SCAN puts the filled d bands of Cu and Ag too high, so any transitions from them begin too low, in a true metal by some tenths of an eV.", "The lowest plasmon is taken as the first energy at which ε₁ rises through zero with an ε₂ under 2, or under 5 if that zero is sharp. The strongest peak of energy loss can lie far higher. Over 8 eV ε₁ often grazes zero, so the plasmon can be many eV wide, and another zero could have counted. Its energy hasn't been tested against measurement."], "values": {"unscreened_plasma_energy_of_free_electrons_eV": 4.29, "least_unscreened_plasma_energy_over_polarisations_eV": 3.43, "polarisation_of_plasmon_and_onset": "in the direction in which the crystal conducts best", "lowest_plasmon_eV": 10.81, "interband_onset_eV": null, "reflectance_percent": {"450 nm": 45, "550 nm": 54, "633 nm": 59, "650 nm": 60}, "permittivity_at_633_nm": {"ε1": -7.1, "ε2": 13}, "interband_ε2": {"0.5 eV": 59, "0.75 eV": 47, "1 eV": 40, "1.25 eV": 31, "1.5 eV": 20, "2 eV": 12, "3 eV": 8.5, "5 eV": 4.6}, "plasmonic_quality_−ε1/ε2_at_633_nm": 0.55, "colour_CIELAB": {"L*": 79, "a*": 1, "b*": 9, "C*": 9}, "sunlight_absorbed_by_an_opaque_piece_percent": 38, "daylight_through_a_10_nm_film_percent": 36, "width_of_hyperbolic_range_eV": 0.0, "absorption_of_a_small_sphere_in_water_um2_per_um3": {"400 to 700 nm": 25, "700 to 1350 nm": 5.5}, "mean_interband_ε2_from_800_to_2500_nm": 38}, "structure": {"cell": {"a": 9.919, "b": 4.004, "c": 7.108, "beta": 123.43}, "sites": [["Y", "4i", 0.0579, 0, 0.3011], ["Cu", "4i", 0.3621, 0, 0.3339], ["Ag", "4i", 0.3225, 0, 0.9147]], "relaxed_in": "r²SCAN", "starting_structure": "a calculated one from the Alexandria database"}, "ground_state": {"method": "r²SCAN", "program": "dft", "energy_above_hull_meV_per_atom": 6, "magnetic_order": "none"}, "notes_on_the_results": {"notes": ["The free electrons' plasma energy is 4.29 eV (4.9 along b, 4.5 perpendicular to the ab plane and 3.4 along a). The plasmon is given for light polarised in the direction in which the crystal conducts best. With the transitions between bands, the lowest plasmon lies at 10.81 eV, where that polarisation's ε₁ rises through zero and ε₂, with the free electrons' part, is 1.1.", "Up to 8 eV, the mean ε₂ of the transitions between bands has a local peak of 5.5 at 6.0 eV. For light polarised in the direction in which the crystal conducts best, the ε₂ of the transitions between bands is already over 1 at 0.3 eV, the lowest energy that is looked at, so no onset is given. A clear window, in which it stays under 1 just above the plasmon, is looked for only where the plasmon lies under 5 eV.", "At 633 nm, by axis, ε is −10 + 15i at 6° from a, −7.4 + 15i along b and −3.8 + 9.0i nearly perpendicular to the ab plane. Depending on the polarisation, the reflectance runs from 51 to 65%, a contrast of 14 points.", "The absorption of a small sphere of it in water has no strong, clear peak between 0.5 and 5 eV, but rises to 81 μm² per μm³ by 5 eV. The sphere's plasmon needs ε₁ near −3.5 and a small ε₂.", "From 4.84 eV to 6.30 eV, ε₁ is negative for one polarisation and positive for another, and that is the widest of several such stretches. But to count as hyperbolic it has to be larger in size than ε₂ in both, and no such range is 0.05 eV wide. Within that stretch it comes nearest at 5.14 eV, where ε is −1.2 + 4.9i along b and 1.0 + 4.3i nearly perpendicular to the ab plane."]}, "run_times": {"this_property": ["r²SCAN single point with independent-particle optics (6 atoms, 540 k-points, 96 bands, k·p interpolation between the k-points): 2.0 min on 4 vCPUs (AMD EPYC)."]}}